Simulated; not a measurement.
{"formula": "Sc4GeN3", "space_group": "P6_3/mmc", "property": "relaxed structure and formation energy", "method": {"name": "r²SCAN", "program": "dft", "known_error": "On compounds other than oxides and halides in our tests, it missed measured formation enthalpies by 0.06 eV per atom and volumes by 1.6% on average. Its competing phases and elements may have used one too. Put on one zero, their energies agreed within 0.13 meV per atom in nine of ten, but about one magnetic run in fifty ended in another state."}, "notes": ["A learned potential took the relaxation's first steps, and DFT finished it. No distortion of lower symmetry was looked for, except any that an order of spins or orbitals brings, so the crystal may be unstable against one.", "The hull is built from a list of measured and predicted phases of these elements, in the same method. Most of those were relaxed by a learned potential and then loosely by DFT, which in a few left the potential's cell as it was.", "In our tests the cohesive energies of 22 transition metals missed by 0.4 eV per atom on average, and a compound carries its elements' errors in proportion.", "The states at the Fermi level are averaged over about 0.1 eV.", "A label such as Sc1 counts that element's sites, in the structure's order.", "The formation energy is relative to hcp Sc (ferromagnetic in r²SCAN, unlike the real metal; the moments lower it by about 40 meV per atom), diamond Ge and N₂ molecules.", "Our list of phases has no other structure of this formula, so none was compared."], "structure": {"cell": {"a": 3.212, "c": 23.861}, "sites": [["Sc", "4e", 0, 0, 0.1584], ["Sc", "4f", "1/3", "2/3", 0.0528], ["Ge", "2c", "1/3", "2/3", 0.25], ["N", "2a", 0, 0, 0], ["N", "4f", "1/3", "2/3", 0.6106]], "relaxed_in": "r²SCAN", "before_relaxation": {"source": "a calculated one from the Open Quantum Materials Database", "space_group": "P6_3/mmc", "cell": {"a": 3.207, "c": 23.928}, "sites": [["Sc", "4e", 0, 0, 0.1581], ["Sc", "4f", "1/3", "2/3", 0.0527], ["Ge", "2c", "1/3", "2/3", 0.25], ["N", "2a", 0, 0, 0], ["N", "4f", "1/3", "2/3", 0.6106]]}}, "values": {"formation_energy_eV_per_atom": -1.827, "energy_above_hull_meV_per_atom": 31, "cohesive_energy_eV_per_atom": 6.12, "band_gap_eV": 0.0, "states_at_fermi_level_per_eV_per_atom": 0.14, "unenhanced_sommerfeld_coefficient_mJ_per_K2_per_mol_of_atoms": 0.34, "density_g_per_cm3": 4.59, "volume_Å3_per_atom": 13.32, "magnetic_order": "none", "dimensions_of_bonding": 3, "is_polar": false, "nearest_neighbours_Å": {"Sc–N": 2.18, "Sc–Ge": 2.87}, "neighbours": {"Sc1": "3 N at 2.18 Å, 3 Ge at 2.87 Å and 9 Sc (3 at 3.13 and 6 at 3.21 Å)", "Sc2": "6 N (3 at 2.24 and 3 at 2.31 Å) and 12 Sc (6 at 3.13 and 6 at 3.21 Å) [ScN₆ octahedron]", "Ge": "6 Sc at 2.87 Å", "N1": "6 Sc at 2.24 Å", "N2": "6 Sc (3 at 2.18 and 3 at 2.31 Å)"}, "shortest_distances_of_other_pairs_Å": {"Ge–Ge": 3.21}, "lowest_mixture_of_other_formulas": [{"formula": "ScN", "space_group": "Fm-3m", "share_of_atoms": 0.75, "formation_energy_eV_per_atom": -2.18, "structure_is_from": "the Materials Project"}, {"formula": "ScGe", "space_group": "Cmcm", "share_of_atoms": 0.25, "formation_energy_eV_per_atom": -0.895, "structure_is_from": "the Materials Project"}], "energy_above_that_mixture_meV_per_atom": 31}, "notes_on_the_results": {"notes": ["The relaxed crystal is itself among the listed phases, one from OQMD.", "No lower state came from starting with parallel spins."]}, "run_times": {"relaxation_and_ground_state": ["The learned potential PET-MAD, first guess at the structure, which DFT may not use (16 atoms): 9 s on 4 vCPUs (Intel Xeon).", "r²SCAN single point, 5 runs (16 atoms): from 10 s (49 k-points, spin-polarised) to 20 s (242 k-points, spin-polarised, light settings) on 4 vCPUs (AMD EPYC), summing to 77 s.", "r²SCAN relaxation, 2 runs (16 atoms, 5 steps): 9 s (288 k-points) and 11 s (675 k-points) on 16 vCPUs (AMD EPYC).", "r²SCAN single point with band energies (16 atoms, 288 k-points, bands at 106 k-points): 11 s on 16 vCPUs (AMD EPYC).", "Together these used 14 vCPU-minutes."]}}